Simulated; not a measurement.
{"formula": "ReFeP", "space_group": "Pnma", "property": "optical response and colour of a metal", "method": {"name": "r²SCAN", "program": "dft", "known_error": "In our tests on 21 metals, its reflectance near 633 nm missed the measured one by 4 percentage points in the median, but by 19 to 28 in copper, TiN and AuAl₂, and in an earlier test by 38 in VN."}, "notes": ["The spectrum is that of independent particles, without local fields or spin–orbit coupling. The free electrons' damping isn't calculated, but taken as 0.1 eV. The transitions between bands are smeared by 0.1 eV, and their lifetimes, which would smooth peaks and dips, are left out.", "A reflectance is a flat surface's at normal incidence, and the colour is that of its mirror reflection in daylight. They and ε are means over polarisations. The film is free-standing and has that mean ε, and the sunlight is AM1.5G. The sphere is far smaller than the wavelength, and a value for a range is a mean over photon energy.", "The remaining notes are on the crystal's structure and ground state.", "r²SCAN puts the magnetic metals Cr, Fe and Co too low in energy beside many of their compounds, so one that has been made can seem unstable, most of all where that element is among its competing phases."], "caution": "Some of these results are doubtful; see the notes after them.", "structure": {"cell": {"a": 5.712, "b": 3.745, "c": 6.518}, "sites": [["Re", "4c", 0.0325, 0.25, 0.1648], ["Fe", "4c", 0.1389, 0.25, 0.568], ["P", "4c", 0.2666, 0.25, 0.8787]], "relaxed_in": "r²SCAN", "starting_structure": "a calculated one from the Materials Cloud three-dimensional crystals database, as copied in the data set Massive Atomic Diversity"}, "values": {"unscreened_plasma_energy_of_free_electrons_eV": null, "polarisation_of_plasmon_and_onset": "none, as they are those of the mean ε", "lowest_plasmon_eV": null, "interband_onset_eV": null, "reflectance_percent": {"450 nm": 53, "550 nm": 58, "633 nm": 61, "650 nm": 61}, "permittivity_at_633_nm": {"ε1": 9.7, "ε2": 38}, "interband_ε2": {"0.5 eV": 17, "0.75 eV": 18, "1 eV": 28, "1.25 eV": 41, "1.5 eV": 42, "2 eV": 37, "3 eV": 18, "5 eV": 13}, "colour_CIELAB": {"L*": 81, "a*": -1, "b*": 5, "C*": 5}, "sunlight_absorbed_by_an_opaque_piece_percent": 42, "daylight_through_a_10_nm_film_percent": 13, "width_of_hyperbolic_range_eV": 0.0, "absorption_of_a_small_sphere_in_water_um2_per_um3": {"400 to 700 nm": 10, "700 to 1350 nm": 2.1}, "mean_interband_ε2_from_800_to_2500_nm": 30}, "ground_state": {"method": "r²SCAN", "program": "dft", "energy_above_hull_meV_per_atom": 51, "magnetic_order": "none"}, "notes_on_the_results": {"notes": ["In this method it is a semimetal, whose few free carriers depend on how the Fermi level is smeared. Their plasma energy comes out about 1.3 eV (1.0 along a, 1.5 along b and 1.2 along c), which is too rough to count as a value, and the plasmon gets none either.", "Up to 8 eV, the mean ε₂ of the transitions between bands has a local peak of 44 at 1.4 eV. It is already over 1 at 0.3 eV, the lowest energy that is looked at, so no onset is given.", "At 633 nm, depending on the polarisation, it reflects 58% along a, 60% along b and 64% along c, a contrast of 6 points.", "The absorption of a small sphere of it in water has no strong, clear peak between 0.5 and 5 eV, but rises to 37 μm² per μm³ by 5 eV. The sphere's plasmon needs ε₁ near −3.5 and a small ε₂.", "From 4.79 eV to 6.15 eV, ε₁ is negative for one polarisation and positive for another, and that is the widest of several such stretches. But to count as hyperbolic it has to be larger in size than ε₂ in both, and no such range is 0.05 eV wide. Within that stretch it comes nearest at 5.56 eV, where ε is −1.8 + 9.3i along a, 1.5 + 11i along b and −1.4 + 11i along c."]}, "run_times": {"this_property": ["r²SCAN single point with independent-particle optics (12 atoms, 432 k-points, 86 empty bands): 47 min on 4 vCPUs (AMD EPYC)."]}}